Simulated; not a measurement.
{"formula": "Ra2CuAmO6", "space_group": "I4/mmm", "property": "effective masses", "method": {"name": "r²SCAN without spin–orbit coupling or phonons, as the bare bands' conductivity masses, averaged over each edge's carriers at 300 K", "program": "The DFT code and BoltzTraP2 26.3.1"}, "notes": ["A carrier's mass is the harmonic mean over directions.", "The distance to the next band is the least at one k-point, among the states within 0.1 eV of the edge.", "The masses are averaged over magnetic domains.", "The moments are held in their order, which a real crystal may have lost at 300 K. Another order, even of nearly the same energy, can halve or double a heavy mass.", "Values are capped at 50 mₑ. A heavier mass is only rough, and the interpolation's noise can make it far too light.", "In reality an actinide's 5f bands are much changed by spin–orbit coupling and by correlation, which are left out, so the figures for any edge that is made of them are only a rough guide.", "The remaining notes are on the crystal's structure and ground state.", "Nearly all the compounds of Am and Ra from which the hull is built are copies of like elements' compounds, so a missing competing phase is likelier than usual.", "A partly filled 5f shell has several states in r²SCAN, and a calculation can end in one that is up to 0.1 eV per atom above the lowest, with another gap and another ranking of the magnetic orders. In our tests against measurement, r²SCAN bound trivalent americium too weakly, by about 0.8 eV for each Am atom, and tetravalent by 0.4. So it can make americium divalent where it really isn't.", "The ground state's moments on americium are the spins alone, without the orbital moments that spin–orbit coupling brings. In trivalent americium, the usual kind, the orbital moment cancels the spin, so americium may really have no moment.", "r²SCAN puts the filled 5f levels of americium too high and the empty ones too low, so the real gap may be much wider than r²SCAN's, as it was by 1.5 to 2 eV in our tests of three dioxides.", "r²SCAN can choose the wrong magnetic order, or give one to a crystal that really has none."], "caution": "Some of these results are doubtful; see the notes after them.", "structure": {"cell": {"a": 5.789, "c": 9.08}, "sites": [["Ra", "4d", 0, 0.5, 0.25], ["Cu", "2a", 0, 0, 0], ["Am", "2b", 0, 0, 0.5], ["O", "4e", 0, 0, 0.2829], ["O", "8h", 0.2381, 0.2381, 0]], "relaxed_in": "r²SCAN", "starting_structure": "a guess, made by putting other elements into another crystal's structure, with its cell estimated from like compounds, by learned potentials and a fit to DFT's volumes"}, "values": {"electron_mass_mₑ": 7.5, "electron_masses_by_direction_mₑ": {"in the ab plane": 5.0, "along c": "over 50"}, "electron_density_of_states_mass_mₑ": 7.6, "effective_density_of_conduction_states_at_300_K_per_cm3": 5.2e+20, "distance_to_the_next_conduction_band_of_its_spin_eV": 0.44, "hole_mass_mₑ": 8.8, "hole_masses_by_direction_mₑ": {"in the ab plane": 5.9, "along c": "over 50"}, "hole_density_of_states_mass_mₑ": 10, "effective_density_of_valence_states_at_300_K_per_cm3": 8e+20, "distance_to_the_next_valence_band_of_its_spin_eV": 0.03}, "ground_state": {"method": "r²SCAN", "program": "dft", "energy_above_hull_meV_per_atom": 0, "magnetic_order": "antiferromagnetic"}, "notes_on_the_results": {"notes": ["Electrons: 4.99 mₑ in the ab plane and 2000 along c, with a harmonic mean of 7.48. Their density-of-states mass, with all bands and valleys, is 7.55 mₑ. At the edge's own wavevector, the next band of its spin lies 0.61 eV higher. Among the states within 0.1 eV of the edge, that vertical distance falls to about 0.44 eV.", "Holes: 5.92 mₑ in the ab plane and 290 along c, with a harmonic mean of 8.80. Their density-of-states mass, with all bands and valleys, is 10.0 mₑ. At the edge's own wavevector, the next band of its spin lies 0.19 eV lower. Among the states within 0.1 eV of the edge, that vertical distance falls to about 0.03 eV.", "The gap of these bands, 0.45 eV, is well under HSE06's, 1.77, so their edges may be other states than the real ones, or have other shapes.", "The real crystal may be a metal, without these band edges.", "The magnetic cell is twice as large as the crystal's primitive cell. That folds the bands, so the next band can be the same one, brought from another wavevector.", "The remaining notes are on the crystal's structure and ground state.", "A distortion to a lower symmetry strains the crystal by up to 0.5% and shifts atoms by up to 0.03 Å, which is averaged out in the structure that is given."], "on_the_method": {"known_error": "We have no test on magnets or on bands as narrow as its electrons' and holes', whose masses depend strongly on the functional, and whose real carriers often hop as small polarons."}}, "run_times": {"this_property": ["r²SCAN single point with band energies, 6 runs (20 atoms, 144 k-points, spin-polarised): from 33 s (bands at 1 k-point) to 2.9 min (bands at 320 k-points) on 16 vCPUs, summing to 8.9 min.", "BoltzTraP2, band interpolation and Boltzmann transport (20 atoms, 16 bands, 278 irreducible k-points): 6 s on 4 vCPUs (AMD EPYC).", "Together these used 2.4 vCPU-hours."]}}